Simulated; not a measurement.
{"formula": "CdIn4Sb4Se", "space_group": "R3m", "property": "piezoelectric response", "method": {"name": "r²SCAN+rVV10, from the Berry phases and stresses of strained cells, the Born charges and the vibrations at Γ, at 0 K, with the response to a field in r²SCAN", "program": "dft", "known_error": "In our tests of r²SCAN on three crystals like wurtzite, d₃₃ was 2 to 20% from the measured one, and a soft crystal's coefficients, or those whose electrons' and atoms' parts largely cancel, can be much further off."}, "notes": ["Those differ slightly, which adds to the error of any difference between the runs, and can by itself fail a check.", "The values leave out spin–orbit coupling."], "caution": "Some of these results are doubtful; see the notes after them.", "values": {"largest_longitudinal_e_C_per_m2": null, "largest_longitudinal_d_pC_per_N": null, "largest_shear_d_pC_per_N": null, "size_of_hydrostatic_d_pC_per_N": null, "largest_longitudinal_g_mV_m_per_N": null, "largest_thickness_coupling_k2_percent": null, "largest_shear_thickness_coupling_k2_percent": null, "largest_clamped_film_e31f_C_per_m2": null, "largest_harvesting_figure_GPa": null, "e_C_per_m2": null, "d_pC_per_N": null}, "structure": {"cell": {"a": 4.57, "c": 55.59}, "sites": [["Cd", "3a", 0, 0, 0], ["In", "3a", 0, 0, 0.1983], ["In", "3a", 0, 0, 0.3957], ["In", "3a", 0, 0, 0.5997], ["In", "3a", 0, 0, 0.7968], ["Sb", "3a", 0, 0, 0.1473], ["Sb", "3a", 0, 0, 0.5487], ["Sb", "3a", 0, 0, 0.7458], ["Sb", "3a", 0, 0, 0.9501], ["Se", "3a", 0, 0, 0.3484]], "relaxed_in": "r²SCAN+rVV10", "starting_structure": "a calculated one, made by putting other elements into a structure from the Materials Project or the Crystallography Open Database and relaxing it with the learned potential PET-OMat"}, "ground_state": {"method": "r²SCAN+rVV10", "program": "dft", "energy_above_hull_meV_per_atom": 18, "magnetic_order": "none"}, "notes_on_the_results": {"notes": ["No reliable coefficients were found. A strained cell's Berry phase couldn't be found, as happens where a gap nearly closes.", "Its numbers would have been too unsure to count in any case. In r²SCAN+rVV10 the gap is only 0.05 eV, which is too small for us to rely on the response to a field.", "The remaining notes are on the crystal's structure and ground state.", "In r²SCAN+rVV10, a gap as narrow as this crystal's is often half the real one, or less."]}, "run_times": {"this_property": ["r²SCAN+rVV10 finite-difference Γ-point phonons with their ground state (10 atoms, 128 k-points): 2.3 min on 16 vCPUs (AMD EPYC).", "r²SCAN DFPT permittivity and Born charges with their ground state (10 atoms, 128 k-points, 784-point k-mesh for the field's response in a reduced basis): 7.6 min on 16 vCPUs (AMD EPYC).", "r²SCAN DFPT permittivity and Born charges with their ground state (10 atoms, 578 k-points, 1,323-point k-mesh for the density and further k-points of its own for the field's response): 4.0 min on 16 vCPUs (AMD EPYC).", "r²SCAN+rVV10 single point with Berry-phase polarisation, 3 runs (10 atoms, 10×10×10 k-mesh): 3.4 to 6.6 min each on 16 vCPUs (AMD EPYC), summing to 15 min.", "r²SCAN+rVV10 single point with Berry-phase polarisation, stopped by an error, 2 runs (10 atoms, 10×10×10 k-mesh): 4.4 to 5.1 min each on 16 vCPUs (AMD EPYC).", "Together these used 10 vCPU-hours."]}}